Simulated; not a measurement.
{"formula": "Cs2NbSeBr5", "space_group": "I4mm", "property": "band gap", "method": {"name": "HSE06, without phonons or spin–orbit coupling, but for the values that name the coupling", "program": "dft", "known_error": "We have no test on such crystals, and in our tests on other compounds of early transition metals HSE06 was usually wider than the measured gap, mostly an edge of absorption, by 0.4 to 1.0 eV."}, "notes": ["Coordinates of k are in the reciprocal axes of the conventional cell."], "structure": {"cell": {"a": 7.501, "c": 10.771}, "sites": [["Cs", "4b", 0, 0.5, 0], ["Nb", "2a", 0, 0, 0.2256], ["Se", "2a", 0, 0, 0.01], ["Br", "2a", 0, 0, 0.4842], ["Br", "8c", 0.2419, 0.2419, 0.2512]], "relaxed_in": "r²SCAN+rVV10", "starting_structure": "a calculated one from the Alexandria database"}, "values": {"band_gap_eV": 2.19, "gap_type": "indirect", "valence_top_at": "Γ", "conduction_bottom_at": "zone-boundary point k = (0, 0, 1)", "least_direct_gap_eV": 2.25, "least_direct_gap_at": "Γ", "band_gap_with_spin_orbit_eV": 2.11}, "ground_state": {"method": "r²SCAN+rVV10", "program": "dft", "energy_above_hull_meV_per_atom": 0, "band_gap_eV": 1.45, "magnetic_order": "none"}, "notes_on_the_results": {"notes": ["The gap with spin–orbit coupling is HSE06's, less the 0.08 eV that the coupling takes from the gap in r²SCAN on this structure."]}, "run_times": {"this_property": ["HSE06 single point with band energies (9 atoms, 75 k-points, bands at 5 k-points): 20 s on 16 vCPUs (AMD EPYC).", "r²SCAN single point, 2 runs (9 atoms): 6 s (3×3×3 k-mesh) and 10 s (5×5×5 k-mesh) on 4 vCPUs (AMD EPYC).", "r²SCAN single point with band energies, 2 runs (9 atoms, 3×3×3 k-mesh): 7 s (bands at 6 k-points) and 14 s (bands at 43 k-points) on 4 vCPUs (AMD EPYC).", "r²SCAN+SOC single point with band energies (9 atoms, 3×3×3 k-mesh, with a search for the band edges over many further k-points): 33 s on 16 vCPUs (Intel Xeon).", "Together these used 17 vCPU-minutes.", "Of these, the runs added for a study of the band edges with spin–orbit coupling (methods run: r²SCAN, r²SCAN+SOC) used 11 vCPU-minutes.", "A calculation may also rest on runs that weren't added for it."]}}